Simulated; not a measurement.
{"formula": "Y2CoB6", "space_group": "Pbam", "property": "Bader charges", "method": {"name": "r²SCAN, with Bader's analysis of the density", "program": "our DFT code", "known_error": "In our tests on over 100 crystals, our DFT code's and VASP's mean charges of an element differed by 0.01 e in the median, and by about 0.3 e at most, in perchlorates, where our DFT code's match a calculation with all the electrons."}, "notes": ["Sites are numbered by element in the order of the structure's list, and are given only where an element's atoms differ by 0.05 e or more.", "A Bader charge is not an oxidation state: in a salt it's usually smaller, and in an alloy it also counts how the atoms share the space.", "Our own script averages the atoms' charges, and gives any maximum of the density on a bond between two like atoms of a non-metal or metalloid to those atoms.", "Electrons between the atoms, as in an electride, count as an atom's unless the density has a maximum there.", "The remaining notes are on the crystal's structure and ground state.", "r²SCAN puts the magnetic metals Cr, Fe and Co too low in energy beside many of their compounds, so one that has been made can seem unstable, most of all where that element is among its competing phases.", "r²SCAN can give a metal moments that are too large, or that the real one lacks, and can choose the wrong order."], "caution": "The crystal's structure or ground state is in some doubt; see the notes after the results.", "structure": {"cell": {"a": 9.117, "b": 11.475, "c": 3.602}, "sites": [["Y", "4g", 0.0565, 0.1295, 0], ["Y", "4g", 0.1743, 0.4145, 0], ["Co", "4g", 0.1388, 0.6786, 0], ["B", "4h", 0.014, 0.2886, 0.5], ["B", "4h", 0.0538, 0.5678, 0.5], ["B", "4h", 0.1114, 0.9696, 0.5], ["B", "4h", 0.1342, 0.8144, 0.5], ["B", "4h", 0.2084, 0.2351, 0.5], ["B", "4h", 0.2464, 0.5818, 0.5]], "relaxed_in": "r²SCAN", "starting_structure": "a calculated one from the Open Quantum Materials Database"}, "values": {"mean_charges_e": {"Y": 1.74, "Co": 0.25, "B": -0.62}, "charges_of_unlike_sites_e": {"Y1": 1.67, "Y2": 1.8, "B1": -0.61, "B2": -0.54, "B3": -0.88, "B4": -0.53, "B5": -0.59, "B6": -0.57}, "mean_basin_volumes_Å3": {"Y": 12.5, "Co": 11.2, "B": 9.7}}, "ground_state": {"method": "r²SCAN", "program": "our DFT code", "energy_above_hull_meV_per_atom": 34, "magnetic_order": "antiferromagnetic", "kind_of_order_is_decided_in_this_method": false}, "notes_on_the_results": {"notes": ["The remaining notes are on the crystal's structure and ground state.", "The magnetic order is undecided, since the lowest states are too close to rank with confidence."]}, "run_times": {"this_property": ["Our DFT code, r²SCAN single point with Bader charges (36 atoms, 240 k-points, spin-polarised): 98 s on 16 vCPUs (AMD EPYC)."]}}